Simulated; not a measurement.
{"step": "NH2* + NH* → NH3* + N*", "face": "Ir(111)", "about": "Part of a network of reactions for the thermal atomic layer deposition of Ir on itself. The slab was cut from the crystal at rev-vdW-DF2's lattice (a = 3.859 Å), and is 11.1 Å thick, with its lowest 67% of atoms held. In rev-vdW-DF2's tests of this slab with Cl, CO and an adatom, a finer k-mesh than the energies' moved an energy of adsorption by up to 0.02 eV (1.0%), a wider cell (where the site was the same) by 0.05 eV (2.3%), and more held layers by 0.06 eV (2.9%), where the percentages are of those energies' mean size.", "method": "Plane-wave PAW DFT in our DFT code. rev-vdW-DF2 made the structures and vibrations, from starts that learned potentials proposed, and r²SCAN+rVV10, optB88-vdW and RPBE are single points on those structures. optB88-vdW is close kin to rev-vdW-DF2, so their agreement shows little, and RPBE has no dispersion, so it binds large fragments too weakly. A star marks what is adsorbed. Each fragment is alone in its cell on a clean face, where a film that grows is crowded and rough. Energies are electronic, with no zero-point energy unless they say so. The slab is Ir96, with its lowest 64 atoms held, in a cell of 1.03 nm² by 27.5 Å, with a dipole correction. Its k-mesh is 2×2 shifted for structures and 3×3 shifted for energies, which are extrapolated from a Gaussian smearing of 0.2 eV. Each energy had a search for lower electronic states. rev-vdW-DF2's also tested for a magnet, and the other methods have spin only where it found one. Wavenumbers are with the slab held still, so by the reduced mass the stretch of a bond to one of its atoms is too low, by up to about half where that atom is much the lighter. Reactants and products are each at their lowest found, and apart, from runs that aren't among those timed here. Atoms count as bonded within 1.22 times the sum of their covalent radii plus 0.1 Å, and hollows of different stacking aren't told apart.", "search": "The learned potential PET-MAD began 18 scans and 40 guesses with the bonds half made, and refined the lowest, which it also tried at 24 other places. Another learned potential climbed from 32 copies of the lowest tops. DFT tried 3 of the lowest paths, and a lower one may exist. Moves between sites and conformers are taken to be faster than the step. One calculator jumped between all these structures, which is the likely cause of any warning on its trajectory's energy.", "known_errors": ["Against 15 barriers of small molecules on Ru, Rh, Ir and NiAl, derived from measurements (three are those of functionals that match molecular beams, one of them RPBE), the mean absolute error was 0.41 eV (46% of the mean size) in rev-vdW-DF2, 0.50 (55%) in r²SCAN+rVV10, 0.35 (39%) in optB88-vdW and 0.16 (18%) in RPBE. On average rev-vdW-DF2 put the 7 from the gas 0.56 eV (77%) too low, the 5 splittings on the surface 0.29 eV (31%) too low and the 3 recombinations 0.28 eV (22%) too high. In rev-vdW-DF2, 29 differences between them of over 0.2 eV (0.87 on average) were 58% off, and 86% had the right sign. So rev-vdW-DF2 missed our pass mark (0.2 eV and 25%, with differences under 50% off and 85% right in sign). RPBE met it. Trends between faces are barely tested. No measured case had a halogen, a precursor or a large ligand, or was on Mo or a silicide.", "A random 162 steps were searched again on PET-MAD alone, about three times as hard and from another seed. In rev-vdW-DF2 its top was over 0.1 eV lower (about 14% of a typical barrier) in 24, and that much higher in 11. Only 10 of the lower ones were converged saddles that lead to the products, and those were at most 0.5 eV lower.", "As a test of the program alone, VASP made r²SCAN+rVV10 single points on the same structures for 1099 steps of smaller fragments without spin. Its barriers differed from our DFT code's by a mean 0.004 eV (0.6% of their mean size), and by at most 0.03."], "outcome": "The top is a saddle that was converged on DFT's forces, with a negative curvature along its mode. DFT relaxations from its two sides gave the structures before and after it. Those could stop at 0.05 eV/Å, so either may be a shelf and no true minimum.", "top_above_the_reactants_eV": {"rev-vdW-DF2": 1.08, "r²SCAN+rVV10": 1.18, "optB88-vdW": 1.04, "RPBE": 0.98, "range": "0.20 eV, 19% of their mean size (0.14 eV without RPBE)"}, "reaction_energy_eV": {"rev-vdW-DF2": -0.1, "r²SCAN+rVV10": -0.11, "optB88-vdW": -0.1, "RPBE": -0.21, "range": "0.11 eV, 85% of their mean size (0.01 eV without RPBE)", "signs": "agree"}, "rates": {"about": "By transition-state theory, at kT/h over the highest in free energy of the top and the two sides, with no tunnelling, diffusion or count of equivalent paths. Where two fragments meet, a constant is per site, and is to be multiplied by both coverages. The adsorbate's atoms vibrate harmonically on a rigid slab, with imaginary modes and those under 50 cm⁻¹ raised to that, which understates the entropy of what is loosely bound.", "°C": [200, 300, 400], "forward": {"rev-vdW-DF2_zero_point_change_to_the_top_eV": -0.14, "rev-vdW-DF2_prefactor_over_the_top_at_300_°C_per_s": "1.8e+13", "log10_rate_constant_per_s": {"rev-vdW-DF2": [3.2, 5.0, 6.3], "r²SCAN+rVV10": [2.1, 4.1, 5.5], "optB88-vdW": [3.6, 5.3, 6.6], "RPBE": [4.3, 5.9, 7.0], "range": [2.2, 1.8, 1.5], "range_without_RPBE": [1.5, 1.2, 1.1]}}, "backward": {"rev-vdW-DF2_zero_point_change_to_the_top_eV": -0.15, "rev-vdW-DF2_prefactor_over_the_top_at_300_°C_per_s": "9.6e+11", "log10_rate_constant_per_s": {"rev-vdW-DF2": [1.1, 3.0, 4.3], "r²SCAN+rVV10": [-0.1, 2.0, 3.5], "optB88-vdW": [1.4, 3.2, 4.6], "RPBE": [0.9, 2.8, 4.2], "range": [1.5, 1.2, 1.1], "range_without_RPBE": [1.5, 1.2, 1.1]}}}, "in_rev-vdW-DF2": {"apart": {"NH2*": "N to 2 Ir", "NH*": "N to 3 Ir", "NH3*": "N to 1 Ir", "N*": "N to 3 Ir"}, "along_the_path": {"before": {"eV_against_the_top_on_the_structures_mesh": -0.45, "parting_N4–H5_Å": 1.03, "forming_N1–H5_Å": 3.3, "bonded": "N to 1 Ir; N to 3 Ir"}, "top": {"eV_against_the_top_on_the_structures_mesh": 0.0, "parting_N4–H5_Å": 1.16, "forming_N1–H5_Å": 1.6, "bonded": "N to 1 Ir; N to 3 Ir"}, "after": {"eV_against_the_top_on_the_structures_mesh": -1.15, "parting_N4–H5_Å": 2.45, "forming_N1–H5_Å": 1.03, "bonded": "N to 1 Ir; N to 3 Ir"}}, "at_the_top": {"bonds_to_the_slab_Å": {"N1–Ir(s)": [2.09], "N4–Ir(s)": [2.0, 2.0, 2.09]}, "own_bonds_Å": {"N1–H2": 1.03, "N1–H3": 1.03, "N4–H5": 1.16}, "bader_charge_e": -0.72, "bader_charges_e": {"N1": -0.99, "H2": 0.36, "H3": 0.36, "N4": -0.92, "H5": 0.48}, "work_function_eV": {"clean": 5.75, "with_it": 5.22}, "d_band_centre_of_the_bonded_atoms_when_clean_eV": -2.13, "largest_move_of_a_slab_atom_Å": 0.15, "wavenumbers_cm-1": "869i 159 245 384 421 458 519 636 813 827 1141 1479 1779 3335 3429", "structure_Å": "N1 0.00 0.00 2.17; H2 0.83 0.38 2.64; H3 -0.83 0.39 2.64; N4 0.00 -2.45 1.30; H5 0.00 -1.60 2.08; Ir(s) 0.00 0.53 0.15; Ir(s) 1.43 -1.86 0.03; Ir(s) 0.00 -4.19 0.15; Ir(s) -1.43 -1.84 0.03"}}, "run_times": ["a search for a fragment's poses with the learned potential PET-MAD (99 atoms): 102 s on 16 vCPUs (AMD EPYC).", "a search for a step's saddles with the learned potential PET-MAD (101 atoms): 1,221 s on 16 vCPUs (AMD EPYC 9755).", "rev-vdW-DF2 search for a saddle and its ends in our DFT code, with the learned potential PET-MAD choosing the steps, 2 runs (101 atoms): 1,642 to 1,834 s each on 16 vCPUs (AMD EPYC 9755).", "rev-vdW-DF2 relaxation of a slab in our DFT code (96 atoms): 58 s on 16 vCPUs (AMD EPYC).", "rev-vdW-DF2 single point on a slab in our DFT code, with a search for lower electronic states, 3 runs (96 to 101 atoms): 30 to 972 s each on 16 vCPUs (AMD EPYC, AMD EPYC 9755).", "r²SCAN+rVV10 single point on a slab in our DFT code, with a search for lower electronic states, 2 runs (96 to 101 atoms): 206 to 574 s each on 16 vCPUs (AMD EPYC, AMD EPYC 9755).", "optB88-vdW single point on a slab in our DFT code, with a search for lower electronic states, 2 runs (96 to 101 atoms): 52 to 357 s each on 16 vCPUs (AMD EPYC, Intel Xeon Platinum 8259CL).", "RPBE single point on a slab in our DFT code, with a search for lower electronic states, 2 runs (96 to 101 atoms): 39 to 151 s each on 16 vCPUs (AMD EPYC, AMD EPYC 9755).", "searches for saddles and their ends with a learned potential, and not DFT (101 atoms): 25 s on one shared H100.", "rev-vdW-DF2 force constants of an adsorbate by finite differences in our DFT code (101 atoms): 1,621 s on 16 vCPUs (Intel Xeon Platinum 8488C)."]}